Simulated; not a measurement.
{"formula": "Ba2Np3S8", "space_group": "C2/m", "property": "refractive index and optical absorption", "method": {"name": "r²SCAN+rVV10 by independent particles, moved to HSE06's gap, without excitons, local fields, phonons or spin–orbit coupling", "program": "dft", "known_error": "We have no test on magnets, and in our tests on 54 other crystals with direct gaps over 1.2 eV, it missed the refractive index measured below the gap by 3% on average."}, "notes": ["Spin–orbit coupling, which is left out, splits a partly filled f shell, and may change the gap and this spectrum markedly.", "The onsets share the error of HSE06's gap. We have no test on such magnets, and in our tests on four magnetic dioxides of actinides HSE06 missed the measured gap by 0.3 eV on average.", "Coordinates of k are in the reciprocal axes of the conventional cell.", "The remaining notes are on the crystal's structure and ground state.", "A partly filled 5f shell has several states in r²SCAN, and a calculation can end in one that is up to 0.1 eV per atom above the lowest, with another gap and another ranking of the magnetic orders.", "The ground state's moments on neptunium are the spins alone, without the orbital moments that spin–orbit coupling brings. The real moments on neptunium, and their order, may be quite different, or they may vanish.", "r²SCAN puts the filled 5f levels of neptunium too high and the empty ones too low, so the real gap may be much wider than r²SCAN's.", "r²SCAN+rVV10 can choose the wrong magnetic order, or give one to a crystal that really has none."], "caution": "Some of these results are doubtful; see the notes after them.", "structure": {"cell": {"a": 14.728, "b": 8.197, "c": 6.961, "beta": 109.69}, "sites": [["Ba", "4i", 0.2753, 0, 0.8374], ["Np", "2a", 0, 0, 0], ["Np", "4h", 0, 0.257, 0.5], ["S", "4i", 0.1022, 0, 0.4075], ["S", "4i", 0.386, 0, 0.5259], ["S", "8j", 0.1073, 0.2219, 0.8955]], "relaxed_in": "r²SCAN+rVV10", "starting_structure": "a calculated one from the Alexandria database"}, "values": {"refractive_index_at_long_wavelengths": 2.31, "electronic_permittivity": 5.32, "refractive_index_at_589_nm": 2.58, "refractive_index_at_589_nm_by_polarisation": {"perpendicular to the bc plane": 2.31, "along c": 2.69, "along b": 2.72}, "birefringence_at_long_wavelengths": 0.214, "birefringence_at_589_nm": 0.417, "abbe_number": null, "onset_of_direct_absorption_at_1_per_μm_eV": 2.28, "onset_above_band_gap_eV": 0.13, "onset_of_direct_absorption_at_10_per_μm_eV": 2.43, "direct_absorption_at_589_nm_per_μm": 0, "efficiency_of_an_ideal_solar_cell_0.5_μm_thick_by_direct_absorption_percent": 16.0}, "ground_state": {"method": "r²SCAN+rVV10", "program": "dft", "energy_above_hull_meV_per_atom": 79, "magnetic_order": "ferromagnetic", "kind_of_order_is_decided_in_this_method": false}, "notes_on_the_results": {"notes": ["Every transition is moved up by 1.26 eV, which makes the least direct gap 2.24 eV, as in HSE06. The band gap in HSE06 is 2.16 eV, and without phonons nothing is absorbed between the two.", "The transition across r²SCAN+rVV10's least direct gap, at the zone-boundary point k = (0.5, 0.5, 0), is forbidden or nearly so: its Kane energy 2|p|²/m is under 0.01 eV. The first transition at that point whose mean Kane energy is 1 eV or more lies 2.87 eV higher.", "Some polarisation reaches 1 per μm at 2.26 eV, and at 2.36 eV all of them do, a spread of 0.10 eV. The first polarisation lies nearly perpendicular to the ab plane and the last nearly perpendicular to the bc plane, 89° apart.", "Up to 9 eV, the mean ε₂, smoothed by 0.1 eV, has peaks of 2.9 at 2.6 eV, 5.0 at 5.6 eV and 5.4 at 6.8 eV.", "The mean index rises by 0.2636 from 656 to 486 nm, for an Abbe number of 6.0, which doesn't count, since the crystal absorbs at or near those wavelengths.", "Sunlight (AM1.5G) offers 11.4 mA/cm² above the band gap of 2.16 eV, of which a film 500 nm thick on a mirror, with no reflection at its front, absorbs 9.4 by direct transitions. With only the radiative loss of a perfect absorber with that gap, a film's efficiency would be 16.0%. That is as uncertain as the absorption near the edge.", "The shift exceeds the gap that it corrects, so the strength of the absorption near the edge is uncertain. Where that absorption is strong, the index is uncertain too, even at long wavelengths. In a magnet one shift for all transitions is crude, and those within an ion's own shell, which colour many such crystals, are missing. With Np, spin–orbit coupling could lower the edge by anything from almost nothing to about 1.2 eV, and no value from this spectrum is corrected for that. If p, d or f levels of Np form a band edge, spin–orbit coupling mixes them, which can brighten a weak or forbidden transition, though not one that parity forbids, and can shrink the spread between polarisations. r²SCAN+rVV10 misplaces the f levels of Np, so the transitions from or to them are unreliable.", "The remaining notes are on the crystal's structure and ground state.", "The magnetic order is undecided, since the lowest states are too close to rank with confidence.", "The magnetic order is in doubt, since the runs that ranked the orders may have filled the orbitals differently."]}, "run_times": {"this_property": ["HSE06 single point with band energies, 2 runs (13 atoms, 24 k-points, bands at 6 k-points, spin-polarised): 6.9 to 15 min each on 16 vCPUs (Intel Xeon).", "PBEsol+U single point, 2 runs (13 atoms, 9 k-points, spin-polarised): 22 s to 3.2 min each on 4 vCPUs (Intel Xeon).", "PBEsol+U search for the lowest filling of the orbitals (13 atoms, 9 k-points, spin-polarised, light settings): 7.5 min on 4 vCPUs (Intel Xeon).", "r²SCAN+rVV10 single point with independent-particle optics, 2 runs (13 atoms, 120 k-points, spin-polarised): 6.4 min (1 k-point for the optics, 67 empty bands) and 22 min (116 empty bands, k·p interpolation between the k-points) on 16 vCPUs (Intel Xeon).", "Together these used 14 vCPU-hours."]}}